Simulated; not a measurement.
{"formula": "Au2InSn", "space_group": "Pmmn", "property": "surface energy and work function", "of": {"face": "(0 1 1)", "termination": "Sn, with 2 Au at 0.41 Å beneath it as cut"}, "method": {"name": "r²SCAN on a slab", "program": "dft", "known_error": "In our r²SCAN tests, work functions were 0.2 eV too low on average and up to 0.7 (37 faces of 16 crystals), and five elements' mean surface energies within 21% of measurement; compounds' are untested."}, "notes": ["The surface stress is rough: in our test on one face of a metal, it went from 0.8 to 1.9 N/m with the mesh and the thickness.", "The cut breaks 9.9 Au–Sn (2.85 Å), 5.0 Au–Au (2.83 Å) and 5.0 Au–In (2.85 Å) bonds per nm², for the two new faces together.", "The slab is bare and stoichiometric. A learned potential (PET-OMat) chose its cut and starting positions, from which r²SCAN relaxed it. A reconstruction may have been missed, and no other thickness was tried.", "The values leave out spin–orbit coupling."], "structure": {"origin_choice": 2, "cell": {"a": 4.337, "b": 5.628, "c": 7.375}, "sites": [["Au", "4e", 0.25, 0.5017, 0.2493], ["In", "2a", 0.25, 0.25, 0.584], ["Sn", "2b", 0.25, 0.75, 0.9104]], "relaxed_in": "r²SCAN", "starting_structure": "a calculated one from the Alexandria database", "slab": {"atoms": 24, "thickness_A": 13.4, "surface_cell": {"a": 4.34, "b": 9.28, "gamma": 90.0}}}, "values": {"surface_energy_J_per_m2": 0.77, "work_function_eV": 4.56, "tensile_surface_stress_averaged_over_directions_N_per_m": 1.6, "outer_atoms_move_out_from_slab_middle_A": {"Sn": 0.11}}, "ground_state": {"method": "r²SCAN", "program": "dft", "energy_above_hull_meV_per_atom": 0, "magnetic_order": "none"}, "notes_on_the_results": {"notes": ["Another cut of this face gives 0.8 J/m².", "The remaining notes are on the crystal's structure and ground state.", "The crystal's relaxation began in space group P2_1/m with 8 atoms in the primitive cell, and ended within 0.03 Å of the higher symmetry of space group Pmmn."]}, "run_times": {"this_property": ["The learned potential PET-OMat, first guess at the structure, which DFT may not use (8 atoms): 7 s on 4 vCPUs (AMD EPYC).", "The learned potential PET-OMat, screening and relaxations of candidate slabs, 3 runs (at most 112 atoms): from 58 s (1 face) to 3.2 min (14 faces) on 16 vCPUs, summing to 5.2 min.", "r²SCAN relaxation in a fixed cell, 6 runs (cell with vacuum): from 24 s (16 atoms, 63 k-points, 4 steps) to 4.0 min (48 atoms, 25 k-points, 5 steps) on 16 vCPUs (Intel Xeon), summing to 8.2 min.", "r²SCAN single point, 10 runs: from 25 s (8 atoms, 1,170 k-points) to 6.1 min (48 atoms, 49 k-points, cell with vacuum) on 16 vCPUs (Intel Xeon), summing to 14 min.", "Together these used 7.2 vCPU-hours.", "These runs were for 6 cuts of its faces together."]}}